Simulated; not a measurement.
{"formula": "ScZrRhIr", "space_group": "F-43m", "property": "optical response and colour of a metal", "method": {"name": "r²SCAN", "program": "dft", "known_error": "In our tests on 21 metals, its reflectance near 633 nm missed the measured one by 4 percentage points in the median, but by 19 to 28 in copper, TiN and AuAl₂, and in an earlier test by 38 in VN."}, "notes": ["The spectrum is that of independent particles, without local fields or spin–orbit coupling. The free electrons' damping isn't calculated, but taken as 0.1 eV. The transitions between bands are smeared by 0.1 eV, and their lifetimes, which would smooth peaks and dips, are left out.", "A reflectance is a flat surface's at normal incidence, and the colour is that of its mirror reflection in daylight. They and ε are means over polarisations. The film is free-standing and has that mean ε, and the sunlight is AM1.5G. The sphere is far smaller than the wavelength, and a value for a range is a mean over photon energy. The dip is the lowest clear local minimum from 390 to 750 nm, and its place is only rough.", "The lowest plasmon is taken as the first energy at which ε₁ rises through zero with an ε₂ under 2, or under 5 if that zero is sharp. The strongest peak of energy loss can lie far higher. Over 8 eV ε₁ often grazes zero, so the plasmon can be many eV wide, and another zero could have counted. Its energy hasn't been tested against measurement."], "structure": {"cell": {"a": 6.506}, "sites": [["Sc", "4a", 0, 0, 0], ["Zr", "4b", 0.5, 0.5, 0.5], ["Rh", "4c", 0.25, 0.25, 0.25], ["Ir", "4d", 0.75, 0.75, 0.75]], "relaxed_in": "r²SCAN", "starting_structure": "a calculated one from the Alexandria database"}, "values": {"unscreened_plasma_energy_of_free_electrons_eV": 5.37, "lowest_plasmon_eV": 12.47, "interband_onset_eV": null, "reflectance_percent": {"450 nm": 34, "550 nm": 40, "633 nm": 48, "650 nm": 51}, "permittivity_at_633_nm": {"ε1": -2.2, "ε2": 11}, "dip_in_reflectance": {"wavelength_nm": 460, "reflectance_percent": 34}, "interband_ε2": {"0.5 eV": 64, "0.75 eV": 44, "1 eV": 26, "1.25 eV": 19, "1.5 eV": 17, "2 eV": 10, "3 eV": 9.1, "5 eV": 14}, "plasmonic_quality_−ε1/ε2_at_633_nm": 0.2, "colour_CIELAB": {"L*": 70, "a*": 4, "b*": 8, "C*": 9}, "sunlight_absorbed_by_an_opaque_piece_percent": 42, "daylight_through_a_10_nm_film_percent": 40, "absorption_of_a_small_sphere_in_water_um2_per_um3": {"400 to 700 nm": 18, "700 to 1350 nm": 6.5}, "mean_interband_ε2_from_800_to_2500_nm": 32}, "ground_state": {"method": "r²SCAN", "program": "dft", "energy_above_hull_meV_per_atom": 34, "magnetic_order": "none"}, "notes_on_the_results": {"notes": ["The mean ε₁ first rises through zero at 2.13 eV, but with an ε₂ of 10 that is too damped to count as a plasmon. The lowest zero that is sharp, or has little loss, is the plasmon at 12.47 eV.", "Up to 8 eV, the mean ε₂ of the transitions between bands has a local peak of 25 at 4.2 eV. It is already over 1 at 0.3 eV, the lowest energy that is looked at, so no onset is given. A clear window, in which it stays under 1 just above the plasmon, is looked for only where the plasmon lies under 5 eV.", "Between 0.5 and 5 eV, a small sphere of it in water absorbs with its most prominent peak at 2.12 eV, where its cross-section for each volume is 20 μm² per μm³ and ε is −0.08 + 10i. By 5 eV that cross-section has risen further, to 38. The sphere's plasmon needs ε₁ near −3.5 and a small ε₂."]}, "run_times": {"this_property": ["r²SCAN single point with independent-particle optics (4 atoms, 1,024 k-points, 72 bands, k·p interpolation between the k-points): 33 s on 4 vCPUs (AMD EPYC)."]}}